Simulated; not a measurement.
{"formula": "CuInBr4", "space_group": "P-42c", "property": "band gap", "method": {"name": "HSE06, without phonons or spin–orbit coupling, but for the values that name the coupling", "program": "dft", "known_error": "In our tests on 80 compounds of Cu or Ag, HSE06 missed the measured gap by 0.35 eV on average, and was usually too narrow."}, "notes": ["The remaining notes are on the crystal's structure and ground state.", "r²SCAN binds monovalent Cu in halides too weakly against divalent Cu and the metal, by 0.3 to 0.5 eV for each Cu atom in our tests against measurement. So it makes the real CuCl, CuBr and CuI unstable, and halides with less Cu too stable."], "values": {"band_gap_eV": 2.57, "gap_type": "direct", "valence_top_at": "Γ", "conduction_bottom_at": "Γ", "least_direct_gap_eV": 2.57, "band_gap_with_spin_orbit_eV": 2.55}, "structure": {"cell": {"a": 5.632, "c": 11.194}, "sites": [["Cu", "2e", 0, 0, 0], ["In", "2b", 0.5, 0, 0.25], ["Br", "8n", 0.2654, 0.2433, 0.62]], "relaxed_in": "r²SCAN+rVV10", "starting_structure": "a calculated one, made by putting other elements into a structure from the Materials Project or the Crystallography Open Database and relaxing it with the learned potential PET-OMat"}, "ground_state": {"method": "r²SCAN+rVV10", "program": "dft", "energy_above_hull_meV_per_atom": 44, "band_gap_eV": 1.36, "magnetic_order": "none"}, "notes_on_the_results": {"notes": ["The gap with spin–orbit coupling is HSE06's, less the 0.02 eV that the coupling takes from the gap in r²SCAN on this structure."]}, "run_times": {"this_property": ["HSE06 single point with band energies (12 atoms, 75 k-points, bands at 5 k-points): 58 s on 16 vCPUs (Intel Xeon).", "r²SCAN single point, 2 runs (12 atoms): 11 s (32 k-points) and 23 s (128 k-points) on 4 vCPUs (Intel Xeon).", "r²SCAN single point with band energies, 2 runs (12 atoms, 32 k-points): 12 s (bands at 3 k-points) and 24 s (bands at 26 k-points) on 4 vCPUs (Intel Xeon).", "r²SCAN+SOC single point with band energies (12 atoms, 32 k-points, with a search for the band edges over many further k-points): 62 s on 16 vCPUs (Intel Xeon).", "Together these used 37 vCPU-minutes.", "Of these, the runs added for a study of the band edges with spin–orbit coupling (methods run: r²SCAN, r²SCAN+SOC) used 21 vCPU-minutes.", "A calculation may also rest on runs that weren't added for it."]}}